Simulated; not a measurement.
{"formula": "NH4VO2(SO4)·3H2O", "space_group": "P2_1", "property": "relaxed structure and formation energy", "method": {"name": "r²SCAN+rVV10", "program": "dft", "known_error": "On molecular and organic crystals with hydrogen in our tests, none with a Hubbard U, it put 14 formation energies 0.1 eV per atom below their measured enthalpies, and made volumes 5% too small, on average. Its competing phases and elements may have used any of our builds. Put on one zero, their energies agreed within 0.13 meV per atom in nine of ten, but about one magnetic run in fifty ended in another state."}, "notes": ["A learned potential took the relaxation's first steps, and DFT finished it. No distortion of lower symmetry was looked for, except any that an order of spins or orbitals brings, so the crystal may be unstable against one.", "The hull is built from a list of measured and predicted phases of these elements, in the same method. Most of those were relaxed by a learned potential and then loosely by DFT, which in a few left the potential's cell as it was.", "In our tests the cohesive energies of 22 transition metals missed by 0.4 eV per atom on average, and a compound carries its elements' errors in proportion.", "The formation energy leaves out zero-point energy, which matters with so much hydrogen, and in our tests those of compounds rich in N–H bonds lay 0.06 to 0.19 eV per atom below their measured enthalpies.", "A label such as H1 counts that element's sites, in the structure's order.", "Our list of phases has no other structure of this formula, so none was compared.", "In our tests on thirteen oxides of pentavalent V, the gap in r²SCAN was from 13% narrower than the measured one to 30% wider, and more often wider."], "values": {"formation_energy_eV_per_atom": -1.286, "energy_above_hull_meV_per_atom": 10, "cohesive_energy_eV_per_atom": 4.1, "band_gap_eV": 3.3, "gap_is_direct": false, "least_direct_gap_eV": 3.31, "density_g_per_cm3": 2.22, "volume_Å3_per_atom": 8.52, "magnetic_order": "none", "dimensions_of_bonding": 1, "is_polar": true, "nearest_neighbours_Å": {"H–O": 0.97, "N–H": 1.02, "S–O": 1.45, "V–O": 1.6}, "neighbours": {"N": "4 H (1 at 1.02 and 3 at 1.03 Å)", "H1, H4 and H10": "1 O at 0.98 to 1.00 Å, facing 1 O at 1.64 to 1.74 Å (O–H···O 171 to 176°)", "H2, H3, H6 and H8": "1 N at 1.02 to 1.03 Å, facing 1 O at 1.89 to 1.98 Å (N–H···O 154 to 174°)", "H5 and H7": "1 O at 0.98 Å, facing 1 O at 1.75 to 1.83 Å (O–H···O 153 to 159°)", "H9": "1 O at 0.97 Å, facing 1 O at 2.08 Å (O–H···O 161°)", "V": "6 O (2 at 1.60 to 1.65 and 4 at 1.97 to 2.29 Å, the nearest two 105° apart) [VO₆ octahedron, uneven bonds, angles 76 to 105°]", "S": "4 O at 1.45 to 1.51 Å", "O1 and O3": "1 V at 1.60 to 1.65 Å", "O2 and O5": "2 H at 0.98 to 1.00 Å (103 to 109° apart) and 1 V at 2.17 to 2.29 Å", "O4 and O7": "1 S at 1.50 to 1.51 Å and 1 V at 1.97 to 1.98 Å (S–O–V 130 to 132°)", "O6": "2 H at 0.97 and 0.98 Å (104° apart)", "O8 and O9": "1 S at 1.45 to 1.47 Å"}, "lowest_mixture_of_other_formulas": [{"formula": "VO(SO4)·5H2O", "space_group": "P2_1/c", "share_of_atoms": 0.667, "formation_energy_eV_per_atom": -1.373, "structure_is_from": "the Materials Project"}, {"formula": "(NH4)2SO4", "space_group": "Pna2_1", "share_of_atoms": 0.227, "formation_energy_eV_per_atom": -0.92, "structure_is_from": "the Materials Project"}, {"formula": "VO2", "space_group": "P4_2/mnm", "share_of_atoms": 0.045, "formation_energy_eV_per_atom": -2.681, "structure_is_from": "the Materials Project"}, {"formula": "H2O", "space_group": "R-3", "share_of_atoms": 0.045, "formation_energy_eV_per_atom": -1.067, "structure_is_from": "the Materials Project"}, {"formula": "N2", "space_group": "P4_2/mnm", "share_of_atoms": 0.015, "formation_energy_eV_per_atom": -0.047, "structure_is_from": "the Materials Project"}], "energy_above_that_mixture_meV_per_atom": 10}, "structure": {"cell": {"a": 6.178, "b": 9.669, "c": 6.612, "beta": 108.3}, "sites": [["N", "2a", 0.1908, 0.0016, 0.1738], ["H", "2a", 0.0385, 0.1192, 0.6603], ["H", "2a", 0.0696, 0.0027, 0.2502], ["H", "2a", 0.1151, 0.0212, 0.0144], ["H", "2a", 0.1827, 0.6218, 0.2595], ["H", "2a", 0.275, 0.5682, 0.6922], ["H", "2a", 0.267, 0.9056, 0.1914], ["H", "2a", 0.3123, 0.435, 0.8247], ["H", "2a", 0.3086, 0.0774, 0.2343], ["H", "2a", 0.382, 0.6977, 0.0668], ["H", "2a", 0.4698, 0.2083, 0.6978], ["V", "2a", 0.1179, 0.35, 0.3844], ["S", "2a", 0.4213, 0.8591, 0.7274], ["O", "2a", 0.0389, 0.2911, 0.146], ["O", "2a", 0.0564, 0.5627, 0.2754], ["O", "2a", 0.1862, 0.2114, 0.5369], ["O", "2a", 0.1831, 0.8819, 0.5794], ["O", "2a", 0.2119, 0.4754, 0.6931], ["O", "2a", 0.3737, 0.7213, 0.2069], ["O", "2a", 0.4342, 0.4029, 0.407], ["O", "2a", 0.4539, 0.7116, 0.7806], ["O", "2a", 0.4668, 0.9459, 0.9149]], "relaxed_in": "r²SCAN+rVV10", "before_relaxation": {"source": "a calculated one from the Materials Project", "space_group": "P2_1", "cell": {"a": 6.27, "b": 10.005, "c": 6.796, "beta": 108.33}, "sites": [["N", "2a", 0.2026, 0, 0.1779], ["H", "2a", 0.0327, 0.1208, 0.6673], ["H", "2a", 0.0875, 0.0024, 0.259], ["H", "2a", 0.1191, 0.0161, 0.022], ["H", "2a", 0.1869, 0.618, 0.2553], ["H", "2a", 0.2634, 0.5718, 0.692], ["H", "2a", 0.2798, 0.9067, 0.1967], ["H", "2a", 0.2929, 0.4395, 0.8195], ["H", "2a", 0.3194, 0.0753, 0.229], ["H", "2a", 0.3845, 0.7042, 0.0689], ["H", "2a", 0.462, 0.2128, 0.7004], ["V", "2a", 0.1107, 0.3538, 0.3856], ["S", "2a", 0.4313, 0.8557, 0.7308], ["O", "2a", 0.0331, 0.2894, 0.152], ["O", "2a", 0.0575, 0.5627, 0.2683], ["O", "2a", 0.1728, 0.2213, 0.5477], ["O", "2a", 0.1962, 0.8911, 0.5941], ["O", "2a", 0.1983, 0.4814, 0.6895], ["O", "2a", 0.3793, 0.7213, 0.2093], ["O", "2a", 0.4284, 0.3974, 0.4047], ["O", "2a", 0.4477, 0.71, 0.7689], ["O", "2a", 0.4934, 0.9329, 0.9225]]}}, "notes_on_the_results": {"notes": ["Through its 6 O, V shares corners with 2 S. Through its 4 O, S shares corners with 2 V. That count leaves out N.", "The strongest bonds, judged by their lengths, form chains and separate NH₄ and H₂O groups, and the shortest contact between those is H–O at 1.64 Å. Between atoms other than H it is O–O at 2.64 Å.", "The formation energy is relative to N₂ molecules, H₂ molecules, bcc V, orthorhombic S₈ and O₂ molecules.", "The relaxed crystal is itself among the listed phases, one from the Materials Project, and the Materials Project or the COD lists a sample in its space group.", "No moments survive from a start with parallel spins.", "The band gap is indirect, from the zone-boundary point k = (0, 0, 0.5) to the zone-boundary point k = (0.5, 0, 0). The least direct gap lies at the zone-boundary point k = (0.5, 0, 0). Here k is in the reciprocal axes of the conventional cell."]}, "run_times": {"relaxation_and_ground_state": ["The learned potential PET-OMat, first guess at the structure, which DFT may not use (44 atoms): 14 s on 4 vCPUs (Intel Xeon).", "r²SCAN+rVV10 single point (44 atoms, 24 k-points, spin-polarised): 23 s on 16 vCPUs (AMD EPYC).", "r²SCAN+rVV10 relaxation, 2 runs (44 atoms): 24 s (100 k-points, 2 steps) and 26 s (24 k-points, 11 steps) on 16 vCPUs (AMD EPYC).", "r²SCAN+rVV10 single point with band energies, 3 runs (44 atoms, 24 k-points): from 14 s (bands at 20 k-points) to 32 s (bands at 88 k-points) on 16 vCPUs (AMD EPYC), summing to 65 s.", "Together these used 38 vCPU-minutes."]}}